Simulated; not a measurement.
{"formula": "Ir2TaIn", "space_group": "P4/mmm", "property": "plasma frequency and Fermi velocity", "method": {"name": "r²SCAN", "program": "The DFT code and BoltzTraP2 26.3.1", "known_error": "In our tests on 28 metals, its plasma frequencies missed the measured ones by 13% in the median and were mostly too high, most of all in the magnets Fe and FeSn, at 1.7 and 2.6 times the measured."}, "notes": ["BoltzTraP2 interpolated the bands from 276 irreducible k-points. The sums over the Fermi surface are at 300 K, without spin–orbit coupling. The plasma frequency is Drude's, unscreened. All electrons are taken to have one mean free path λ, which isn't calculated. Correlations that make electrons heavier are left out."], "structure": {"cell": {"a": 2.952, "c": 7.507}, "sites": [["Ir", "2g", 0, 0, 0.2385], ["Ta", "1c", 0.5, 0.5, 0], ["In", "1d", 0.5, 0.5, 0.5]], "relaxed_in": "r²SCAN", "starting_structure": "a calculated one from the Alexandria database"}, "values": {"plasma_frequency_eV": 6.19, "rms_fermi_velocity_1e5_m_per_s": 6.87, "resistivity_times_mean_free_path_1e-16_ohm_m2": 9.77, "lowest_plasma_frequency_eV": 5.85, "highest_plasma_frequency_eV": 6.82, "resistivity_times_mean_free_path_along_best_axis_1e-16_ohm_m2": 9.72, "resistivity_times_mean_free_path_along_worst_axis_1e-16_ohm_m2": 9.87}, "ground_state": {"method": "r²SCAN", "program": "dft", "energy_above_hull_meV_per_atom": 79, "magnetic_order": "none"}, "notes_on_the_results": {"notes": ["The plasma frequency is 5.85 eV in the ab plane and 6.82 along c, with a root mean square of 6.19. On their own k-mesh, these sums have 0.51 states per eV and atom at the Fermi level.", "The resistivity times λ is 9.72 × 10⁻¹⁶ Ω m² in the ab plane and 9.87 along c, with a harmonic mean of 9.77."]}, "run_times": {"this_property": ["r²SCAN single point with band energies, 3 runs (4 atoms, 726 k-points): from 11 s (bands at 126 k-points) to 15 s (bands at 320 k-points) on 4 vCPUs (Intel Xeon), summing to 37 s.", "BoltzTraP2, band interpolation and Boltzmann transport, 2 runs (4 atoms, 7 bands): 14 s (126 irreducible k-points) and 14 s (276 irreducible k-points) on 4 vCPUs (Intel Xeon).", "Together these used 4.3 vCPU-minutes."]}}